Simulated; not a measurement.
{"title": "Diffusion of Zn through hexagonal VN, by N vacancies", "series": ["Guests in hexagonal VN, on the N site", "Zn in conducting nitrides, on a non-metal's site"], "method": "Plane-wave PAW DFT in our DFT code, in a neutral periodic cell of the ideal crystal, of fixed size, at 0 K, with no zero-point energy or spin–orbit coupling. The learned potential PET-OMat-S 1.0 proposed starting structures, and gives none of the values. r²SCAN relaxed them with quicker settings: a 2×2×2 k-mesh, a smearing of 0.2 eV, coarser grids, larger cores for a host's late metals, and plane waves that fade out around 390 eV. r²SCAN's energies are single points at those structures, on a 6×6×6 mesh (interpolated from a coarser one) with that cutoff at 510 eV and a search for lower electronic and magnetic states, and are extrapolated from a smearing of 0.1 eV to none. PBEsol, RPBE and optB86b-vdW gave single points on the coarse mesh, with spin only where r²SCAN has moments and with those structures stretched to each one's own lattice, and take r²SCAN's correction for the mesh.", "search": "The potential found 11 forms and tried 68 paths between them. r²SCAN then made 11 relaxations, screened the saddles that could matter by single points, and made 6 climbing-image elastic bands, from bent starts. No saddle's vibrations were calculated. The search allows one vacancy, within 4.8 Å of the guest, and at most one host atom on a wrong site, so it leaves out clusters of vacancies. This is diffusion through the perfect lattice, while in a real film grain boundaries are often much faster.", "definitions": "The migration barrier is the highest saddle of the lowest path found on which the guest can travel without end, over the defect's lowest form. The pair has to travel as a whole, so the vacancy must also get round the guest, or leave it and come back. A binding energy is positive where the two attract. The activation energies are the highest saddle over the lone guest on its site, with and without the cost of making the vacancy, and hold at low temperature while few guests are paired. But where a vacancy costs less than the binding energy, most guests on these sites are paired in equilibrium, so the one with equilibrium vacancies counts from the pair, and equals the migration barrier. Clusters aren't allowed for. A guest that prefers another sort of site has to pay that difference too. A removed host atom goes to a reservoir at either of two limits. Each is where the host meets that pure element (body-centred cubic V; N₂ gas) or, if that comes first, where the other element's vacancies cost nothing. Each method has its own limits, which are named as in r²SCAN. These are outer bounds, which ignore antisites, the host's other compounds and any that the guest would form. A relaxation volume is by how much the defect would swell the crystal at a fixed shape (which the bulk modulus also assumes), and directions are on the conventional cell's three axes.", "known_errors": "Against measurements, the main method's activation energies with equilibrium vacancies, taken at a pure element's chemical potential or midway between the two and not at these records' narrower limits, were 51% off on average (2.25 eV, and at worst 101% too high, for Mo in MoSi₂) for 10 cases in TiC, ZrC, NbC, NiAl, MoSi₂, TiSi₂, CoSi₂ and TiN, and 9 were too high. That misses our mark for the values. The other functionals erred alike. The cell's size and the search's limits explain a part. The rest, which wasn't tested, is probably that real samples are off stoichiometry, and diffuse by clusters of defects or along boundaries. So diffusion in a real film may be many decades faster. The barrier wasn't checked apart from the other terms. In tests, a final mesh 1.6 times as dense moved 9 barriers by 0.01 eV on average (0.4% of their size, and 0.03 eV at most), and 21 vacancies' formation energies by 0.03 eV on average (1.4% of their size, and 0.13 eV at most). Cells of twice the size moved 14 barriers by 0.09 eV on average (3.0% of their size, and 0.39 eV at most), and 12 vacancies' formation energies by 0.07 eV on average (2.3% of their size, and 0.29 eV at most). VASP in our DFT code's place moved 7 barriers by 0.01 eV on average (0.3% of their size, and 0.02 eV at most), and 4 vacancies' formation energies by 0.01 eV on average (0.3% of their size, and 0.02 eV at most). The search can miss a lower path or form. Of 53 routes that a test searched again, twice as hard and with other potentials, 4 ended with a saddle or a resting form over 0.1 eV lower, and 2 with one that much higher, by up to 23% of the barrier. Binding energies are less sure in proportion. The denser mesh moved 7 of them by 0.03 eV on average (9% of their size, and 0.06 eV at most), and the larger cells moved 10 by 0.04 eV (10%, and 0.14 eV at most).", "doubts": ["Some of these results are doubtful; see the notes after them."], "host": {"name": "hexagonal VN", "structure": "WC type", "space_group": "P-6m2 (187)", "r²SCAN lattice constants, Å": [2.728, 2.728, 2.633], "r²SCAN bulk modulus, GPa": 359, "supercell": "128 sites, at least 10.53 Å from their images", "formation energy, eV per atom": {"r²SCAN": -1.35, "PBEsol": -1.38, "RPBE": -0.97, "optB86b-vdW": -1.37}, "r²SCAN mean Bader charges, e": {"V": 1.49, "N": -1.49}, "r²SCAN chemical potentials, in eV from the pure elements'": {"V-rich": {"V": 0.0, "N": -2.71}, "N-rich": {"V": -2.71, "N": 0.0}}}, "values": {"migration barrier, eV": {"r²SCAN": 3.0, "PBEsol": 2.79, "RPBE": 2.64, "optB86b-vdW": 2.76}, "vacancy's formation energy, eV": {"against pure N": {"r²SCAN": 3.87, "PBEsol": 3.91, "RPBE": 2.97, "optB86b-vdW": 3.9}, "V-rich": {"r²SCAN": 1.16, "PBEsol": 1.15, "RPBE": 1.02, "optB86b-vdW": 1.16}, "N-rich": {"r²SCAN": 3.87, "PBEsol": 3.91, "RPBE": 2.97, "optB86b-vdW": 3.9}}, "activation energy with equilibrium vacancies, eV": {"V-rich": {"r²SCAN": 3.88, "PBEsol": 3.52, "RPBE": 3.29, "optB86b-vdW": 3.51}, "N-rich": {"r²SCAN": 6.59, "PBEsol": 6.27, "RPBE": 5.23, "optB86b-vdW": 6.25}}, "binding energy of the lowest pair, eV": {"r²SCAN": 0.28, "PBEsol": 0.42, "RPBE": 0.38, "optB86b-vdW": 0.41}, "activation energy at a fixed concentration of vacancies, eV": {"r²SCAN": 2.72, "PBEsol": 2.36, "RPBE": 2.26, "optB86b-vdW": 2.35}, "r²SCAN binding energy of a pair 4.72 Å apart, partly with the quicker settings, eV": -0.07, "the path's highest hop that moves the guest": {"in which": "the guest moves 2.22 Å", "its top over the lowest pair, eV": {"r²SCAN": 0.27, "PBEsol": 0.37, "RPBE": 0.32, "optB86b-vdW": 0.37}}, "directions": "That barrier is for travel within the (0 0 1) plane or any equivalent. A vacancy that goes further than 4.8 Å from the guest wasn't tried, and might open more directions at that barrier.", "migration barrier in all three dimensions (an upper bound), eV": {"r²SCAN": 4.18, "PBEsol": 4.3, "RPBE": 3.77, "optB86b-vdW": 4.14}, "agreement": "r²SCAN, PBEsol, RPBE and optB86b-vdW put the migration barrier from 2.64 to 3.00 eV, a spread of 12% of r²SCAN's value."}, "rates": {"about": "Each is log₁₀ of a rate in s⁻¹, as ν exp(−E/kT) with that functional's energy. ν is 12 THz, the frequency in a sine-shaped well of the limiting hop's r²SCAN height, length and mass. That leaves out the entropy and the number of equivalent hops, which can add two or more decades, and an error of 0.1 eV is 0.75 decades at 400 °C.", "one pair's passages over the highest saddle": {"100 °C": {"r²SCAN": -27.5, "PBEsol": -24.6, "RPBE": -22.6, "optB86b-vdW": -24.3}, "400 °C": {"r²SCAN": -9.4, "PBEsol": -7.8, "RPBE": -6.7, "optB86b-vdW": -7.6}, "800 °C": {"r²SCAN": -1.0, "PBEsol": -0.0, "RPBE": 0.7, "optB86b-vdW": 0.1}}}, "the lowest form, in r²SCAN": {"form": "The guest is on a site of N, 0.27 Å from its centre. Empty site: N (2.5 Å from the guest).", "guest's nearest atoms' distances, Å": {"V": [2.17, 2.17, 2.19, 2.19, 2.34, 2.34], "N": [2.56, 2.66, 2.66, 2.71]}, "guest's Bader charge, e": -0.6, "guest's Bader volume, Å³": 12.4, "guest's moment, μB": 0.0, "relaxation volume, Å³": 11.7, "atoms around the guest (x y z from it, Å)": "V 1.24 1.02 1.45; V 1.24 1.02 -1.45; V -0.29 -1.66 1.41; V -0.29 -1.66 -1.41; V -1.67 0.90 1.37; V -1.67 0.90 -1.37; N 1.08 -2.32 0.00; N -0.26 0.09 2.65; N -0.26 0.09 -2.65; N 1.16 2.45 0.00; N -1.62 -2.32 0.00; N -1.61 2.43 0.00; N -2.97 0.09 0.00; V 2.44 -1.51 1.33; V 2.44 -1.51 -1.33"}, "the highest saddle, in r²SCAN": {"on a hop in which": "an atom of N moves 2.68 Å", "that atom's nearest atoms' distances, Å": {"V": [1.86, 1.86, 2.19, 2.19, 2.19, 2.19], "N": [2.11]}, "guest's nearest atoms' distances, Å": {"V": [2.17, 2.17, 2.25, 2.25, 2.25, 2.25], "N": [2.66, 2.66, 2.71, 2.75, 2.75]}, "guest's Bader charge, e": -0.54, "guest's Bader volume, Å³": 12.2, "guest's moment, μB": 0.11, "relaxation volume, Å³": 14.3, "atoms around the guest (x y z from it, Å)": "V 1.38 0.80 1.48; V 1.38 0.80 -1.48; V -0.12 -1.75 1.40; V -0.12 -1.75 -1.40; V -1.58 0.78 1.40; V -1.58 0.78 -1.40; N -0.13 -0.07 2.66; N -0.13 -0.07 -2.66; N 2.35 1.36 0.00; N 1.25 -2.45 0.00; N -1.50 2.31 0.00; N -1.47 -2.45 0.00; N -2.86 -0.05 0.00; V 2.59 -1.69 1.34; V 2.59 -1.69 -1.34; V -0.17 3.09 1.34; V -0.17 3.09 -1.34"}, "path": {"about": "Energies here are r²SCAN's with the quicker settings, over form A, which is the lowest with the final ones. These hops can be repeated without end, and each round advances the guest by 2.36 Å along [2 1 0] on average.", "forms": {"A": {"energy, eV": 0.0, "form": "The guest is on a site of N, 0.27 Å from its centre. Empty site: N (2.5 Å from the guest)."}, "B": {"energy, eV": 2.1, "form": "The guest is on a site of N, 0.15 Å from its centre. Empty or shared sites: N (2.9 Å from the guest), N (2.9 Å from the guest). An atom of N lies off the sites, 1.86 Å from the guest."}}, "hops": [{"from": "A", "to": "B", "in which": "an atom of N moves 1.56 Å", "top, eV": 2.3}, {"from": "B", "to": "A", "in which": "an atom of N moves 1.56 Å", "top, eV": 2.3}, {"from": "A", "to": "A", "in which": "an atom of N moves 2.68 Å", "top, eV": 3.06}, {"from": "A", "to": "A", "in which": "the guest moves 2.22 Å", "top, eV": 0.26}]}, "notes_on_the_results": {"doubts": ["A host atom's hop limits the path, and atoms can take wrong sites well under its top. Cycles with two host atoms on wrong sites weren't tried, so the barrier is an upper bound.", "The final run for the lone guest fell 0.24 eV into another electronic or magnetic state, and the atoms weren't relaxed again."]}, "run_times": ["r²SCAN relaxation of the perfect supercell, in our DFT code (128 atoms): 50 s on 16 vCPUs (AMD EPYC).", "r²SCAN single points at the full cutoff, on the fine mesh with a search for lower electronic states, and on the coarse mesh, in our DFT code, 2 runs (127 to 128 atoms): 336 to 379 s each on 32 vCPUs (AMD EPYC).", "single points in PBEsol, RPBE, optB86b-vdW, in our DFT code, 2 runs (127 to 128 atoms): 97 to 106 s each on 8 vCPUs (AMD EPYC).", "relaxations of a reference crystal or molecule in each functional, in our DFT code, 8 runs (1 to 2 atoms): 7 to 26 s each on 8 vCPUs (AMD EPYC).", "a search for forms and paths with the learned potential PET-OMat-S 1.0, which only proposes structures (127 atoms): 908 s on 8 vCPUs (AMD EPYC).", "a stretch of the search for the lowest path, which is many r²SCAN relaxations and elastic bands, in our DFT code (127 atoms): 122 s on one H100.", "r²SCAN single points at the full cutoff, on the fine mesh with a search for lower electronic states, and on the coarse mesh, in our DFT code, 6 runs (127 to 128 atoms): 75 to 149 s each on one H100.", "single points in PBEsol, RPBE, optB86b-vdW, in our DFT code, 2 runs (127 to 128 atoms): 33 to 153 s each on one H100.", "a search for single sites' forms with the learned potential PET-OMat-S 1.0, which only proposes structures, 2 runs (127 to 128 atoms): 69 to 530 s each on 4 vCPUs (AMD EPYC).", "r²SCAN relaxations of one site, in our DFT code, 2 runs (127 to 128 atoms): 49 to 118 s each on 8 vCPUs (AMD EPYC, AMD EPYC 9755)."]}